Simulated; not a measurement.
{"formula": "Au2AgIn", "space_group": "I-4m2", "property": "band gap", "method": {"name": "HSE06, without phonons or spin–orbit coupling", "program": "dft", "known_error": "In our tests HSE06 closed several narrow gaps, of up to 0.3 eV, and an optical one of 0.75 eV. A zero can also be false where the real crystal has a lower symmetry."}, "structure": {"cell": {"a": 4.122, "c": 8.641}, "sites": [["Au", "2a", 0, 0, 0], ["Au", "2c", 0, 0.5, 0.25], ["Ag", "2b", 0, 0, 0.5], ["In", "2d", 0, 0.5, 0.75]], "relaxed_in": "r²SCAN", "starting_structure": "a calculated one from the Alexandria database"}, "values": {"band_gap_eV": 0.0, "band_gap_with_spin_orbit_eV": null}, "ground_state": {"method": "r²SCAN", "program": "dft", "energy_above_hull_meV_per_atom": 30, "band_gap_eV": 0.0, "band_gap_with_spin_orbit_eV": 0.0, "magnetic_order": "none"}, "notes_on_the_results": {"notes": ["HSE06 with spin–orbit coupling wasn't run, since so plain a metal would have no gap with it either.", "The remaining notes are on the crystal's structure and ground state.", "Another structure of this formula, one from Alexandria in space group Pmmn, lies 6 meV per atom below the crystal."]}, "run_times": {"this_property": ["HSE06 single point with band energies (4 atoms, 245 k-points, bands at 8 k-points): 21 min on 16 vCPUs (AMD EPYC)."]}}